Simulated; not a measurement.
{"formula": "Cu2TiSe3", "space_group": "C2/m", "property": "spin–orbit splittings at the band edges", "method": {"name": "r²SCAN with spin–orbit coupling", "program": "dft", "known_error": "In our tests on 11 semiconductors with no atom heavier than tellurium, r²SCAN's split-off energies were typically 5% under the measured ones (in Carrier and Wei, arXiv:cond-mat/0403409), while its gaps are usually too narrow, and its spin splittings have had only one test against measurement (Sakano et al., arXiv:1205.3005)."}, "notes": ["The bands, and so the gap, were made self-consistent with spin–orbit coupling, with no atom moved.", "The crystal has an inversion, which with time reversal keeps every level twofold, so no band's spins are split.", "Coordinates of k are in the reciprocal axes of the conventional cell.", "The remaining notes are on the crystal's structure and ground state.", "r²SCAN puts Cu's and Ag's filled d levels too high, so such a compound's gap is typically 0.6 to 1.1 eV too narrow, and can close."], "values": {"r²SCAN_gap_without_the_coupling_eV": 0.33, "r²SCAN_gap_with_the_coupling_eV": 0.31, "valence_top_at": "Γ", "conduction_bottom_at": "near k = (0.33, 0, 0.33)", "valence_spin_splitting_meV": 0, "valence_spin_splitting_coefficient_α_eV_Å": 0, "conduction_spin_splitting_meV": 0, "conduction_spin_splitting_coefficient_α_eV_Å": 0}, "structure": {"cell": {"a": 18.724, "b": 3.758, "c": 6.691, "beta": 95.09}, "sites": [["Cu", "4i", 0.0418, 0, 0.1635], ["Cu", "4i", 0.2898, 0, 0.5626], ["Ti", "4i", 0.3532, 0, 0.9427], ["Se", "4i", 0.0901, 0, 0.8431], ["Se", "4i", 0.2448, 0, 0.2107], ["Se", "4i", 0.4172, 0, 0.6409]], "relaxed_in": "r²SCAN", "starting_structure": "a calculated one, made by putting other elements into a structure from the Materials Project or the Crystallography Open Database and relaxing it with the learned potential PET-OMat"}, "ground_state": {"method": "r²SCAN", "program": "dft", "energy_above_hull_meV_per_atom": 0, "magnetic_order": "none"}, "notes_on_the_results": {"notes": ["Without the coupling, neither edge is a threefold level that lies clear of the other bands, so no split-off energy is given."]}, "run_times": {"this_property": ["r²SCAN+SOC single point with band energies (12 atoms, 60 k-points, with a search for the band edges over many further k-points): 25 s on 16 vCPUs (AMD EPYC)."]}}